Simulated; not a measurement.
{"formula": "Si3N4", "space_group": "P6_3/m", "property": "point defect", "of": {"defect": "interstitial Ta"}, "method": {"name": "DD-RSH-CAM supercell at one k-point, with the atoms relaxed from where r²SCAN left them after a search in PBEsol, and corrected for its size, with r²SCAN's changes of energy in a larger supercell of 168 atoms", "program": "VASP 6.6.1, with our DFT code for the band gap and the permittivities, and pydefect 0.10.1 for the correction", "known_error": "Only four levels of V to Ni in semiconductors were checked, which were 0.5 eV from measured ones on average and up to 1.2; those tests had no larger supercell, no relaxation in the hybrid and no 4d or 5d guest. This method failed a later check on impurities of many sorts, though it would have passed without the cases in Ge. It missed 6 of 24 measured levels, and we allowed at most a fifth. With each missed one put at a band edge, it was off by 19% of the gap on average, and a guess of mid-gap by 28%. That leaves out 82 more, which it hadn't settled or hadn't been run for. Of the 17 in hosts other than Ge it missed 3, and was off by 14%, against that guess's 25%."}, "notes": ["Each charge's spin was chosen at a k-point that splits degenerate levels, and in PBEsol unless another came close there, so a higher one may be the true one. Only its likeliest places were calculated, so a lower one may have been missed. Only the nearest neighbours are listed, so longer bonds may be left out.", "Spin–orbit coupling is left out, though it is strong in the 5d shell of Ta, so any level or spin that involves that shell is less sure.", "The remaining notes are on the crystal's structure and ground state.", "The gap in r²SCAN is typically 20 to 30% too narrow, by our tests."], "caution": "Some of these results are doubtful; see the notes after them.", "values": {"host_band_gap_eV": 6.92, "stable_charges": [4, 3, 2, 1, 0, -1], "transition_levels": [{"charges": "+4/+3", "above_valence_band_eV": 0.16, "below_conduction_band_eV": 6.75}, {"charges": "+3/+2", "above_valence_band_eV": 1.24, "below_conduction_band_eV": 5.68}, {"charges": "+2/+1", "above_valence_band_eV": 3.88, "below_conduction_band_eV": 3.04}, {"charges": "+1/0", "above_valence_band_eV": 4.53, "below_conduction_band_eV": 2.39}, {"charges": "0/-1", "above_valence_band_eV": 6.07, "below_conduction_band_eV": 0.84}], "capture_of_a_carrier": {"charge_before": 1, "captures": "hole", "zero_phonon_line_eV": 3.88, "relaxation_energy_eV": 0.62, "mean_phonon_energy_meV": 87, "huang_rhys_factor": null, "classical_barrier_to_nonradiative_capture_eV": 4.28, "emission_peak_if_radiative_eV": 3.26, "emission_width_at_300_K_eV": 0.57}}, "structure": {"cell": {"a": 7.606, "c": 2.906}, "sites": [["Si", "6h", 0.1755, 0.4061, 0.25], ["N", "2c", "1/3", "2/3", 0.25], ["N", "6h", 0.3303, 0.2991, 0.25]], "relaxed_in": "r²SCAN", "starting_structure": "a measured one from the Crystallography Open Database"}, "ground_state": {"method": "r²SCAN", "program": "our DFT code", "energy_above_hull_meV_per_atom": 0, "magnetic_order": "none"}, "notes_on_the_results": {"notes": ["Charges from +5 to −3 were calculated, in a supercell of 84 atoms whose images lie 9.6 Å apart. There, at one mean-value k-point, away from Γ, VASP relaxed 26 defect structures with PBEsol, and then, with r²SCAN, the best at each charge that the defect held. A relaxation stops, often at its first step in the second functional, once it is predicted to gain under 4 meV more in the first or 8 meV in the second, and that gain is counted. One that runs out of steps may have up to 50 meV left. The size correction (after Kumagai and Oba) uses a static permittivity of 7.7.", "VASP then relaxed the perfect cell and nine of the defect's structures in DD-RSH-CAM, on the same lattice. The perfect cell's atoms moved by up to 0.01 Å, which gained 0.00 eV, and the defect's structures were given the same moves beforehand. The valence-band top is the perfect cell's highest level, moved by r²SCAN's step from its k-point to the true top. The gap of 6.92 eV is DD-RSH-CAM's by our DFT code on r²SCAN's structure, plus the 0.01 eV by which relaxing widened it at the cell's k-point. DD-RSH-CAM's share of exact exchange falls from 100% at short range to 25% at long range, which is the inverse of the crystal's electronic permittivity, and is half way between at 0.3 Å.", "With r²SCAN, VASP also relaxed the states that are stable or nearly so in a larger supercell, of 168 atoms whose images lie 13.2 Å apart, and corrected them likewise. That changed their energies by 0.00 eV at +4, +0.12 eV at +3, +0.09 eV at +2, +0.01 eV at +1, 0.00 eV at 0 and 0.00 eV at −1. DD-RSH-CAM wasn't run in that cell, and its energies at those charges are given the same changes. A still larger cell might move a level by up to as much again, either way.", "As the Fermi level rises through the gap, the defect's charge goes from +4 to +3, then +2, then +1, then 0, then −1. (+4/+3) lies 0.16 eV above the valence-band top and 6.75 eV below the conduction-band bottom. (+3/+2) lies 1.24 eV above the valence-band top and 5.68 eV below the conduction-band bottom. (+2/+1) lies 3.88 eV above the valence-band top and 3.04 eV below the conduction-band bottom. (+1/0) lies 4.53 eV above the valence-band top and 2.39 eV below the conduction-band bottom. (0/−1) lies 6.07 eV above the valence-band top and 0.84 eV below the conduction-band bottom.", "Counting from the valence-band top, the study from r²SCAN's energies, in HSE06's gap of 5.8 eV, has (+4/+3) at 0.01 eV; (+3/+2) at 0.71 eV; (+2/+1) at 3.12 eV; (+1/0) at 3.69 eV; (0/−1) at 5.19 eV. That puts (+4/+3) 5.76 eV, (+3/+2) 5.06 eV, (+2/+1) 2.64 eV, (+1/0) 2.08 eV and (0/−1) 0.58 eV below HSE06's conduction-band bottom.", "At a charge of +3, with two unpaired electrons and 90% of the atoms' spin on one Ta, it has 6 N at 2.34 Å. At a charge of +2, with three unpaired electrons and 88% of the atoms' spin on one Ta, it has 6 N at 2.37 Å and 6 Si at 2.85 Å. At a charge of +4, with one unpaired electron and 95% of the atoms' spin on one Ta, it has 9 N at 2.23 to 2.65 Å. At a charge of +1, with two unpaired electrons and 89% of the atoms' spin on one Ta, it has 6 N at 2.40 Å and 6 Si at 2.77 to 2.83 Å. At a charge of 0, with one unpaired electron and 89% of the atoms' spin on one Ta, it has 6 N at 2.44 Å and 6 Si at 2.76 Å.", "The defect's own relaxation in DD-RSH-CAM gained 0.06 eV at +5, 0.04 eV at +4, 0.02 eV at +3, 0.02 eV at +2, 0.02 eV at +1, 0.01 eV at 0, 0.01 eV at −1, 0.01 eV at −2 and 0.02 eV at −3.", "At a charge of +1 the defect can capture a hole from the valence-band top, which frees 3.88 eV. The atoms then move, by 18.7 amu^½ Å in mass-weighted distance, and give 0.62 eV to phonons, so the emission peaks at 3.26 eV. Of that relaxation, 0.25 eV is the correction for the cell's size, mostly for the ions' polarisation beyond it. The motion and its forces are only those within the cell. By the forces that set off that motion, the phonons' mean energy is 87 meV, and so the Huang–Rhys factor is 7.1. That makes the band 0.55 eV wide at half its height in the cold, and 0.57 eV at 300 K. The two states' parabolas cross 4.3 eV up, which is the classical barrier to capture without light. Any error in DD-RSH-CAM's gap passes into these energies. Stiff modes rule the phonons' mean energy, and far softer ones the atoms' motion, so that Huang–Rhys factor can't be trusted. This isn't the light of a transition within Ta's own d or f shells, which wasn't calculated. This hybrid's light wasn't checked against measurement.", "Where Ta has a partly filled d or f shell, its levels are less sure, since its starting structures and spins come from semilocal functionals, and a hybrid too can misplace such a shell. That near the valence-band top, and at so high a charge, (+4/+3) may not lie in the gap at all, given the error of the correction for the cell's size.", "In the study in r²SCAN, the last hole at a charge of +4 is bound hardly more deeply, if at all, than one that traps itself in the perfect crystal, which gains 0.16 eV with its self-interaction avoided. So it may belong or pass to the host, and that charge may not be stable.", "The functionals r²SCAN, HSE06 and DD-RSH-CAM agree that this defect can turn positive (a donor level) or negative (an acceptor level), but not on its charges: in r²SCAN and DD-RSH-CAM it is stable at a charge of +4, +3, +2, +1, 0 and −1; in HSE06 at +3, +2, +1, 0 and −1. A level counts here however deep it is, and needn't dope the crystal. Of the levels that can be compared, (+3/+2) differs most: r²SCAN, HSE06 and DD-RSH-CAM put it 12%, 11% and 18% of the way up their gaps, and differ by 7% of the gap. These results aren't independent: each hybrid starts from r²SCAN's structures and spins and tries no other charge, and r²SCAN takes HSE06's band edges.", "Across a series of dopants between the atoms in this crystal, r²SCAN, HSE06 and DD-RSH-CAM mostly agree on the trend of the levels that all three give as values. Among 9 dopants, 57 pairs of those levels have the same charges and lie at least 5% of the gap apart in some functional, and all three put 56 of these pairs in the same order. That leaves out any level that one of them doesn't settle, on which they may agree less. On whether a dopant can turn positive, negative, both or neither anywhere in the gap, they agree for 9 of the 9 whose stable charges all three give."]}, "run_times": {"this_property": ["Our DFT code, r²SCAN DFPT permittivity and Born charges with their ground state (14 atoms, 72 k-points, further k-points of its own for the field's response): 6 s on 16 vCPUs (Intel Xeon).", "Our DFT code, RPA@r²SCAN dielectric matrix at one q-point with its ground state (14 atoms, 3 k-points, 1,307 empty bands, 150 eV screening cutoff): 10 s on 16 vCPUs (AMD EPYC).", "Our DFT code, DD-RSH-CAM single point (14 atoms, 63 k-points): 14 s on 16 vCPUs (AMD EPYC).", "Our DFT code, DD-RSH-CAM's screened stand-in single point with band energies (14 atoms, 63 k-points, bands at 6 k-points): 41 s on 16 vCPUs (AMD EPYC).", "Our DFT code, r²SCAN single point (14 atoms, 72 k-points): 5 s on 4 vCPUs (AMD EPYC).", "Our DFT code, HSE06 single point with band energies (14 atoms, 63 k-points, bands at 6 k-points): 34 s on 16 vCPUs (AMD EPYC).", "Our DFT code, r²SCAN single point with band energies (14 atoms, 160 k-points, bands at 4 k-points): 6 s on 4 vCPUs (AMD EPYC).", "Our DFT code, r²SCAN DFPT Γ-point phonons, permittivity and Born charges with their ground state (14 atoms, 72 k-points, further k-points of its own for the field's response): 18 s on 16 vCPUs (AMD EPYC).", "pydefect, finite-size charge corrections, 48 runs: 2 to 4 s each on 4 vCPUs, summing to 2.3 min.", "Its runs, timed or not, include those on the perfect crystal, and the semilocal search for the defect's structures."]}}